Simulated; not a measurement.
{"formula": "GaAl3N4", "space_group": "Pm", "property": "point defect", "of": {"defect": "Fe on Ga's site"}, "method": {"name": "r²SCAN supercell at one k-point, searched from several starting structures in PBEsol, corrected for its size, and set against HSE06's band edges", "program": "VASP 6.6.1, with our DFT code for the band edges and the permittivity, and pydefect 0.10.1 for the correction", "known_error": "Twenty-nine levels of Ti to Cu, nearly all in tetrahedral semiconductors, were 0.2 eV from measured ones on average, but both in gaps of over 3.5 eV were 0.8 too high; formation energies were 0.5 eV off for Schottky and Frenkel pairs, nearly all in halides, and a like calculation of neutral oxygen vacancies was 0.8 eV off."}, "notes": ["Charges from +3 to −3 were calculated, in a supercell of 64 atoms whose images lie 9.7 Å apart. There, at one mean-value k-point, away from Γ, VASP relaxed 32 defect structures with PBEsol, and then, with r²SCAN, the best at each charge that the defect held. A relaxation stops, often at its first step in the second functional, once it is predicted to gain under 4 meV more in the first or 8 meV in the second, and that gain is counted. One that runs out of steps may have up to 50 meV left. The size correction (after Kumagai and Oba) uses a static permittivity of 8.1 to 9.4 by axis.", "Where Fe has a partly filled d or f shell, its levels are less sure, since r²SCAN misplaces such a shell.", "N₂ is taken as no richer than at 1000 K and 1 bar, and all else is at 0 K.", "The remaining notes are on the crystal's structure and ground state.", "The gap in r²SCAN is typically 20 to 30% too narrow, by our tests."], "caution": "Some of these results are doubtful; see the notes after them.", "structure": {"cell": {"a": 5.038, "b": 3.125, "c": 5.411, "beta": 90.04}, "sites": [["Ga", "1a", 0, 0, 0], ["Al", "1a", 0.4985, 0, 0.3346], ["Al", "1b", 0.4988, 0.5, 0.8313], ["Al", "1b", 0.9992, 0.5, 0.4989], ["N", "1a", 0.3888, 0, 0.9999], ["N", "1a", 0.8761, 0, 0.3403], ["N", "1b", 0.3768, 0.5, 0.4991], ["N", "1b", 0.8741, 0.5, 0.8255]], "relaxed_in": "r²SCAN", "starting_structure": "a calculated one from the Materials Project"}, "values": {"host_band_gap_eV": 4.93, "stable_charges": [2, 1, 0, -1], "transition_levels": [{"charges": "+2/+1", "above_valence_band_eV": 0.33, "below_conduction_band_eV": 4.6}, {"charges": "+1/0", "above_valence_band_eV": 0.97, "below_conduction_band_eV": 3.96}, {"charges": "0/-1", "above_valence_band_eV": 3.65, "below_conduction_band_eV": 1.28}], "formation_energy_with_fermi_level_at_valence_band_top_eV": {"+3": 0.21, "+2": 0.1, "+1": 0.42, "0": 1.39, "-1": 5.04, "-2": 10.56}, "formation_energy_with_fermi_level_in_mid_gap_eV": 1.39, "growth_for_these_energies": {"favours_the_defect": "most", "chemical_potentials_from_elements_at_0_K_eV": {"Fe": -0.08, "Ga": -0.28}, "in_equilibrium_with": ["N₂ gas at 1000 K and 1 bar", "solid AlN from the Materials Project", "solid Fe₃Ga from the Materials Project"]}, "unpaired_electrons": {"+2": 3, "+1": 4, "0": 5, "-1": 4}, "capture_of_a_carrier": {"charge_before": -1, "captures": "hole", "zero_phonon_line_eV": 3.65, "relaxation_energy_eV": 0.57, "mean_phonon_energy_meV": 83, "huang_rhys_factor": 6.8, "classical_barrier_to_nonradiative_capture_eV": 4.18, "emission_peak_if_radiative_eV": 3.08, "emission_width_at_300_K_eV": 0.53}}, "ground_state": {"method": "r²SCAN", "program": "our DFT code", "energy_above_hull_meV_per_atom": 4, "magnetic_order": "none"}, "notes_on_the_results": {"notes": ["Aligned by the mean electrostatic potential, HSE06's valence-band top lies 0.64 eV below r²SCAN's, and its conduction-band bottom 0.13 eV above r²SCAN's, whose gap is 4.16 eV with the supercell's settings. Unless it is said below, a deep level stays put while those edges move, so its depth changes by that edge's shift.", "At a charge of −1, with four unpaired electrons and 93% of the atoms' spin on one Fe, it has 4 N at 2.02 to 2.05 Å, where Ga had 4 N at 1.93 to 1.96 Å. At a charge of 0, with five unpaired electrons and 85% of the atoms' spin on one Fe, it has 4 N at 1.95 to 1.98 Å, where Ga had 4 N at 1.93 to 1.96 Å. At a charge of +1, with four unpaired electrons and 88% of the atoms' spin on one Fe, it has 4 N at 1.88 to 1.94 Å, where Ga had 4 N at 1.93 to 1.96 Å. At a charge of +2, with three unpaired electrons and 90% of the atoms' spin on one Fe, it has 4 N at 1.84 Å, where Ga had 4 N at 1.93 to 1.96 Å.", "These energies put the crystal 4 meV per atom above its competing phases of other formulas, which is within the functional's error, so it is taken as level with them, which narrows the chemical potentials' range or fixes them.", "At a charge of −1 the defect can capture a hole from the valence-band top, which frees 3.65 eV. The atoms then move, by 0.7 amu^½ Å in mass-weighted distance, and give 0.57 eV to phonons, so the emission peaks at 3.08 eV. Of that relaxation, 0.24 eV is the correction for the cell's size, mostly for the ions' polarisation beyond it. The motion and its forces are only those within the cell. By the forces that set off that motion, the phonons' mean energy is 83 meV, and so the Huang–Rhys factor is 6.8. That makes the band 0.51 eV wide at half its height in the cold, and 0.53 eV at 300 K. The two states' parabolas cross 4.2 eV up, which is the classical barrier to capture without light. Any error in HSE06's gap passes into these energies. Stiff modes rule the phonons' mean energy, so the Huang–Rhys factor is a lower bound. This isn't the light of a transition within Fe's own d or f shells, which wasn't calculated. In our tests in GaN, this method's emission peaks were 0.15 to 0.9 eV too low.", "With the Fermi level at the valence-band top, the formation energy is 16.74 eV at a charge of −3. By these runs that charge is never stable, and in a larger cell the defect may not keep it.", "At a charge of +3, where it isn't stable, the last carriers may be the band's own, which only so small a cell holds near the defect. The size correction reaches 2.0 eV, so the energy at a charge of +3 is less sure. The level (+2/+1) lies inside r²SCAN's own valence band, and would leave the gap if it moved with that edge to HSE06's. Only the nearest neighbours are listed, so longer bonds may be left out. HSE06 often makes so wide a gap too narrow, by a few tenths of an eV or, in the widest, by over 2 eV, so levels may lie further from one edge or both than is given, and one just inside the true gap may be missed. The edges' error also passes into the formation energies of charged states, and of those with a shallow or localised carrier.", "Another form of this crystal is 3 meV per atom lower, so this one may be unstable to a distortion that this supercell can't hold."]}, "run_times": {"this_property": ["Our DFT code, r²SCAN single point (8 atoms, 108 k-points): 5 s on 4 vCPUs (AMD EPYC 9R45).", "Our DFT code, HSE06 single point with band energies (8 atoms, 72 k-points, bands at 2 k-points): 32 s on 16 vCPUs (Intel Xeon).", "Our DFT code, r²SCAN single point with band energies (8 atoms, 216 k-points, bands at 4 k-points): 9 s on 4 vCPUs (Intel Xeon Platinum 8375C).", "Our DFT code, r²SCAN DFPT Γ-point phonons, permittivity and Born charges with their ground state (8 atoms, 108 k-points, further k-points of its own for the field's response): 11 s on 16 vCPUs (Intel Xeon).", "pydefect, finite-size charge corrections, 36 runs: 2 s each on 4 vCPUs (Intel Xeon), summing to 72 s.", "Its runs, timed or not, include those on the perfect crystal, and any on an element, but not those behind its hull of competing phases."]}}